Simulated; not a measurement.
{"formula": "La2Mg2Ru", "space_group": "C2/c", "property": "electric field gradients and quadrupole couplings", "method": {"name": "r²SCAN", "program": "dft", "known_error": "In our tests on 74 crystals, 83 quadrupole couplings of various elements lay typically 10% from the measured ones, and within 25% four times in five, though small ones can be far off."}, "notes": ["The gradients are for atoms at rest. Vzz is the tensor's principal value of largest size. A coupling is the size of eQVzz/h, for the isotope's tabulated quadrupole moment Q (Stone, IAEA, INDC(NDS)-0833, 2021)."], "caution": "Some of these results are doubtful; see the notes after them.", "values": {"sites": {"La": {"Vzz_1e21_V_per_m2": 13.4, "asymmetry": 0.22, "Vzz_axis": "at 16° to its shortest bond (to Ru)", "isotope": "139La", "quadrupole_coupling_size_MHz": 66.9, "highest_NQR_line_MHz": 14.3}, "Mg": {"Vzz_1e21_V_per_m2": -1.16, "asymmetry": 0.8, "isotope": "25Mg", "quadrupole_coupling_size_MHz": 5.56, "highest_NQR_line_MHz": 1.52}, "Ru": {"Vzz_1e21_V_per_m2": 15.6, "asymmetry": 0.88, "isotope": "101Ru", "quadrupole_coupling_size_MHz": 174, "highest_NQR_line_MHz": 46.9}}}, "structure": {"cell": {"a": 12.389, "b": 6.742, "c": 6.836, "beta": 111.35}, "sites": [["La", "8f", 0.1454, 0.0932, 0.0988], ["Mg", "8f", 0.0988, 0.4065, 0.471], ["Ru", "4e", 0, 0.7614, 0.25]], "relaxed_in": "r²SCAN", "starting_structure": "a calculated one from the Alexandria database"}, "ground_state": {"method": "r²SCAN", "program": "dft", "energy_above_hull_meV_per_atom": 64, "magnetic_order": "none"}, "notes_on_the_results": {"notes": ["At Mg and Ru, a coarser mesh of k-points may change the gradient by up to a quarter, or by 0.04 × 10²¹ V/m² where it is small.", "Where the asymmetry is near 1, Vzz's sign and axis say little."]}, "run_times": {"this_property": ["r²SCAN single point with electric field gradients, 2 runs (10 atoms): 23 s (768 k-points) and 46 s (1,584 k-points) on 16 vCPUs (AMD EPYC)."]}}